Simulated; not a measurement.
{"formula": "La3TaO7", "space_group": "Cmcm", "property": "refractive index and optical absorption", "method": {"name": "r²SCAN by independent particles, moved to HSE06's gap, without excitons, local fields, phonons or spin–orbit coupling", "program": "dft", "known_error": "In our tests on 54 crystals with direct gaps over 1.2 eV, it missed the refractive index measured below the gap by 3% on average, while Abbe numbers were about a quarter too high, and absorption near the edge was often only half the measured."}, "notes": ["r²SCAN misplaces the f levels of La, so the transitions from or to them are unreliable.", "The onsets share the error of HSE06's gap. In our tests on 35 oxides of early transition metals to which it gave over 4 eV, HSE06's gap was always wider than the measured one, mostly an edge of absorption, by 1.0 eV on average.", "Coordinates of k are in the reciprocal axes of the conventional cell.", "The remaining notes are on the crystal's structure and ground state.", "A crystal with this formula and space group has been made, but this one began from another, predicted structure, and needn't have the same arrangement of atoms.", "In a wide-gap oxide of Ti, V, Nb, Ta, Mo or W, the gap in r²SCAN is typically 0 to 15% below the measured edge of absorption, by our tests."], "caution": "Some of these results are doubtful; see the notes after them.", "structure": {"cell": {"a": 7.731, "b": 11.073, "c": 7.825}, "sites": [["La", "4a", 0, 0, 0], ["La", "8g", 0.2345, 0.2661, 0.25], ["Ta", "4b", 0, 0.5, 0], ["O", "4c", 0, 0.1333, 0.25], ["O", "4c", 0, 0.4513, 0.25], ["O", "4c", 0, 0.8715, 0.25], ["O", "16h", 0.1884, 0.3789, 0.5264]], "relaxed_in": "r²SCAN", "starting_structure": "a guess, made by putting other elements into another crystal's structure, and relaxing or resizing it with learned potentials"}, "values": {"refractive_index_at_long_wavelengths": 2.03, "electronic_permittivity": 4.12, "refractive_index_at_589_nm": 2.07, "refractive_index_at_589_nm_by_polarisation": {"along a": 2.08, "along b": 2.08, "along c": 2.05}, "birefringence_at_long_wavelengths": 0.025, "birefringence_at_589_nm": 0.028, "abbe_number": 37, "onset_of_direct_absorption_at_1_per_μm_eV": 5.51, "onset_above_band_gap_eV": 0.29, "onset_of_direct_absorption_at_10_per_μm_eV": 5.74, "direct_absorption_at_589_nm_per_μm": 0, "efficiency_of_an_ideal_solar_cell_0.5_μm_thick_by_direct_absorption_percent": 0.0}, "ground_state": {"method": "r²SCAN", "program": "dft", "energy_above_hull_meV_per_atom": 6, "magnetic_order": "none"}, "notes_on_the_results": {"notes": ["Every transition is moved up by 1.08 eV, which makes the least direct gap 5.40 eV, as in HSE06. The band gap in HSE06 is 5.22 eV, and without phonons nothing is absorbed between the two.", "The transition across r²SCAN's least direct gap, at a point near k = (0, 0.44, 0), is forbidden or nearly so: its Kane energy 2|p|²/m is under 0.01 eV. The first transition at that point whose mean Kane energy is 1 eV or more lies 0.82 eV higher.", "Some polarisation reaches 1 per μm at 5.43 eV, and at 5.58 eV all of them do, a spread of 0.15 eV. By axis, it is first reached at 5.56 eV along a, 5.58 eV along b and 5.43 eV along c.", "Up to 12 eV, the mean ε₂, smoothed, has peaks of 5.3 at 6.7 eV and 5.1 at 10.7 eV.", "Spin–orbit coupling, which is left out, narrows the least direct gap by 0.09 eV, and may move the onsets by as much.", "The remaining notes are on the crystal's structure and ground state.", "The crystal lies 6 meV per atom above another structure of this formula, one from the Materials Project in space group Cmcm too but with its atoms arranged differently."]}, "run_times": {"this_property": ["HSE06 single point with band energies (22 atoms, 3×3×3 k-mesh, bands at 5 k-points): 26 s on 16 vCPUs (AMD EPYC).", "r²SCAN single point with independent-particle optics, 2 runs (22 atoms, 48 k-points): 27 s (1 k-point for the optics, 122 empty bands) and 8.4 min (152 empty bands) on 4 vCPUs (AMD EPYC).", "Together these used 42 vCPU-minutes."]}}